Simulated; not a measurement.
{"material": "amorphous C₅₁H₄₉ at 1.513 g/cm³", "family": "covalent amorphous films", "design": {"base": "C", "second": "H", "second_percent": 49, "third": null, "third_percent": 0, "fourth": null, "fourth_percent": 0, "packing": 67}, "nominal_atomic_percent": {"C": 51.0, "H": 49.0}, "method": "Learned potentials (NEPs) cooled 6 melts of about 151 atoms (starting temperature 3700 to 4000 K) at 8.1 to 35 K/ps, at the design's density. Of several coolings of each, the amorphous one of lowest energy was annealed by the learned potential PET-MAD. The amorphous ones were 6 from NEP89. r²SCAN+rVV10 then relaxed each glass's atoms at 0 K. Springs hindered gas molecules from forming while it was hot, and where there is Si they also hinder any O from bonding to C or H. The density is an input. So fast a quench leaves far more dangling bonds than a real film has, and the composition may really crystallise or unmix. VASP then calculated the cells in r²SCAN+rVV10 at one k-point, without spin. A cell counts as relaxed if no force is over 0.15 eV/Å. A learned potential proposes how the ions follow a strain or a field, and directions in which it slides are pinned. That can leave one cell's modulus a fifth too high. The moduli are Voigt's averages, an upper bound. Neighbours are counted within 0.4 Å of the sum of their covalent radii but not across four-membered rings, and their means are over the atoms other than hydrogen. The mean bond length averages each kind of bond's median, and leaves out bonds to hydrogen. The formation energy is from the elements' crystals and molecules, whose runs had their own cutoff and k-meshes, with no correction. The electrons' responses are plain r²SCAN's. The spectrum is of independent electrons on a finer mesh, with the empty bands raised by HSE06's shift. The index is at 633 nm, from ε∞ in a finite field, with that spectrum's dispersion. A defect's absorption can pull a cell's index below √ε∞.", "check_against_measurements": {"summary": "Against measurements on deposited films, at their measured densities, this method's mean error, and its root-mean-square error in a change, were: Young's modulus 15% high and 31% (9 cases, and 4 with no value); index 31% high and 76% (10 cases, and 7 with no value); dielectric constant κ 4% low and 23% (13 cases, and 1 with no value). Over amorphous materials of all sorts, they were 1% high and 2% for 50 bond lengths, and 1% high and 13% for 53 coordination numbers. The index did no better than predicting no change. No formation energy or thermal conductivity was compared.", "properties": {"Young's modulus": {"bar": "missed, with an error in a change of 31%, against a bar of 22% and 143% for predicting no change", "least_change_taken_as_resolved": "37%"}, "dielectric constant κ": {"bar": "missed, with an error in a change of 23%, against a bar of 15% and 40% for predicting no change", "least_change_taken_as_resolved": "27%"}, "mean bond length": {"bar": "missed, with an error in a change of 2.7% among films, against a bar of 2% and 22% for predicting no change", "least_change_taken_as_resolved": "4%"}, "mean coordination number": {"bar": "missed, with an error in a change of 13% (15% among films), against a bar of 10% and 69% for predicting no change", "least_change_taken_as_resolved": "17%"}}, "failed": {"refractive index": "an error in a change of 76%, against a bar of 3.5% and 18% for predicting no change"}}, "caution": "Some of these results are doubtful; see the notes after them.", "density_g_per_cm3": {"mean": 1.513, "standard_error": 0.0, "cells": 6}, "youngs_modulus_gpa": {"mean": 51.443, "standard_error": 2.613, "cells": 6}, "mean_coordination": {"mean": 3.364, "standard_error": 0.016, "cells": 6}, "mean_bond_length_angstrom": {"mean": 1.451, "standard_error": 0.01, "cells": 6}, "formation_energy_ev_per_atom": {"mean": 0.062, "standard_error": 0.006, "cells": 6}, "pressure_gpa": {"mean": 3.85, "standard_error": 0.235, "cells": 6}, "reuss_lower_bound_on_youngs_modulus_gpa": 37.399, "neighbours": {"C": {"C": {"number": 2.403, "median_distance_angstrom": 1.451}, "H": {"number": 0.961, "median_distance_angstrom": 1.09}}, "H": {"C": {"number": 1.0, "median_distance_angstrom": 1.09}}}, "notes_on_the_results": {"remarks": ["Cell 1 gave no response to a field. The electrons didn't reach self-consistency.", "Cell 2 gave no response to a field. The electrons didn't reach self-consistency.", "Cell 3 gave no response to a field. Its ε∞ was very uneven or far too large, as a level in the gap can make it, and is left out.", "Cell 4 gave no response to a field. Its gap in r²SCAN is under 0.25 eV, which is too narrow for a finite field.", "The cells together hold free molecules, which a real film might lose: 2 C2H6, 5 CH4.", "HSE06's highest filled and lowest empty levels at Γ, which may be a defect's, lie 1.15, 0.67, 0.66, 0.31 eV apart in the cells. It puts the six levels on each side of the gap 0.65 eV further apart, on average, than r²SCAN does."]}, "run_times": ["melt and quenches on learned NEPs in LAMMPS, and an anneal on PET-MAD-S 1.6, 6 runs (151 atoms): 6,826 to 8,572 s each on 4 vCPUs (AMD EPYC, Intel Xeon).", "r²SCAN+rVV10 relaxation in VASP, 6 runs (151 atoms): 453 to 2,760 s each on 16 vCPUs (AMD EPYC, Intel Xeon).", "r²SCAN response to a field in VASP, with no result, 3 runs: 342 to 4,105 s each on 16 vCPUs (AMD EPYC).", "r²SCAN+rVV10 elastic constants in VASP, 6 runs (151 atoms): 935 to 4,622 s each on 16 vCPUs (AMD EPYC).", "HSE06 levels in VASP, 4 runs (151 atoms): 79 to 460 s each on 16 vCPUs (AMD EPYC, Intel Xeon).", "r²SCAN optical spectrum in VASP, 4 runs (151 atoms): 402 to 820 s each on 16 vCPUs (AMD EPYC, Intel Xeon).", "r²SCAN response to a field in VASP (151 atoms): 1,336 s on 16 vCPUs (AMD EPYC).", "r²SCAN response to a field in VASP (again, by damped steps, as the Born charges had missed their sum rule) (151 atoms): 2,852 s on 16 vCPUs (Intel Xeon).", "r²SCAN+rVV10 force constants in VASP (151 atoms): 908 s on 16 vCPUs (AMD EPYC)."]}